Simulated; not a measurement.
{"formula": "Ru2AlGe", "space_group": "Fm-3m", "property": "plasma frequency and Fermi velocity", "method": {"name": "r²SCAN", "program": "The DFT code and BoltzTraP2 26.3.1", "known_error": "In our tests on 28 metals, its plasma frequencies missed the measured ones by 13% in the median and were mostly too high, most of all in the magnets Fe and FeSn, at 1.7 and 2.6 times the measured."}, "notes": ["BoltzTraP2 interpolated the bands from 816 irreducible k-points. The sums over the Fermi surface are at 300 K, without spin–orbit coupling. The plasma frequency is Drude's, unscreened. All electrons are taken to have one mean free path λ, which isn't calculated. Correlations that make electrons heavier are left out."], "structure": {"cell": {"a": 5.966}, "sites": [["Ru", "8c", 0.25, 0.25, 0.25], ["Al", "4a", 0, 0, 0], ["Ge", "4b", 0.5, 0.5, 0.5]], "relaxed_in": "r²SCAN", "starting_structure": "a calculated one from the Materials Project"}, "values": {"plasma_frequency_eV": 6.57, "rms_fermi_velocity_1e5_m_per_s": 6.88, "resistivity_times_mean_free_path_1e-16_ohm_m2": 9.37}, "ground_state": {"method": "r²SCAN", "program": "dft", "energy_above_hull_meV_per_atom": 9, "magnetic_order": "none"}, "notes_on_the_results": {"notes": ["On their own k-mesh, these sums have 0.46 states per eV and atom at the Fermi level."]}, "run_times": {"this_property": ["r²SCAN single point with band energies, 7 runs (4 atoms, 1,024 k-points): from 5 s (bands at 145 k-points) to 13 s (bands at 816 k-points) on 4 vCPUs (AMD EPYC), summing to 67 s.", "BoltzTraP2, band interpolation and Boltzmann transport, 4 runs (4 atoms, 6 bands): from 13 s (328 irreducible k-points) to 33 s (816 irreducible k-points) on 4 vCPUs (AMD EPYC), summing to 75 s.", "Together these used 9.5 vCPU-minutes."]}}